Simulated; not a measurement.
{"formula": "Cs3La(AsO4)2", "space_group": "P-3m1", "property": "effective masses", "method": {"name": "r²SCAN without spin–orbit coupling or phonons, as the bare bands' conductivity masses, averaged over each edge's carriers at 300 K", "program": "The DFT code and BoltzTraP2 26.3.1", "known_error": "We have no test on bands as narrow as its holes', whose masses depend strongly on the functional, and whose real carriers often hop as small polarons, while in our tests the electrons' masses of 12 semiconductors were 8% off HSE06's."}, "notes": ["A carrier's mass is the harmonic mean over directions.", "The distance to the next band is the least at one k-point, among the states within 0.1 eV of the edge.", "The remaining notes are on the crystal's structure and ground state.", "The gap in r²SCAN is typically 20 to 30% too narrow, by our tests."], "structure": {"cell": {"a": 6.167, "c": 8.587}, "sites": [["Cs", "1a", 0, 0, 0], ["Cs", "2d", "1/3", "2/3", 0.2559], ["La", "1b", 0, 0, 0.5], ["As", "2d", "1/3", "2/3", 0.7298], ["O", "2d", "1/3", "2/3", 0.9233], ["O", "6i", 0.1837, 0.8163, 0.6604]], "relaxed_in": "r²SCAN", "starting_structure": "a calculated one from the Alexandria database"}, "values": {"electron_mass_mₑ": 0.49, "electron_masses_by_direction_mₑ": {"in the ab plane": 0.51, "along c": 0.46}, "electron_density_of_states_mass_mₑ": 0.48, "effective_density_of_conduction_states_at_300_K_per_cm3": 8.4e+18, "conduction_bottom_at": "Γ", "distance_to_the_next_conduction_band_eV": 0.66, "hole_mass_mₑ": 15, "hole_masses_by_direction_mₑ": {"in the ab plane": 12, "along c": 40}, "hole_density_of_states_mass_mₑ": 22, "effective_density_of_valence_states_at_300_K_per_cm3": 2.6e+21, "valence_top_at": "A", "distance_to_the_next_valence_band_eV": 0.0}, "ground_state": {"method": "r²SCAN", "program": "dft", "energy_above_hull_meV_per_atom": 0, "magnetic_order": "none"}, "notes_on_the_results": {"notes": ["The valence band comes within 0.02 eV of its top at Γ too.", "Two bands meet at the valence top, to within 5 meV."]}, "run_times": {"this_property": ["r²SCAN single point with band energies, 2 runs (14 atoms, 36 k-points): 11 s (bands at 34 k-points) and 12 s (bands at 31 k-points) on 4 vCPUs (AMD EPYC).", "r²SCAN single point with band energies, 3 runs (14 atoms, 36 k-points): from 14 s (bands at 181 k-points) to 25 s (bands at 320 k-points) on 16 vCPUs (AMD EPYC), summing to 55 s.", "BoltzTraP2, band interpolation and Boltzmann transport (14 atoms, 6 bands, 218 irreducible k-points): 5 s on 4 vCPUs (Intel Xeon).", "Together these used 17 vCPU-minutes."]}}